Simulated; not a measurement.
{"formula": "Sb", "space_group": "Pm-3m", "property": "orbital make-up of the electronic states", "method": {"name": "r²SCAN+rVV10, with Löwdin's projections of the states", "program": "our DFT code", "known_error": "In our tests on 61 crystals, our DFT code and VASP agreed within 0.05 eV on a centre and 1 point on a share nine times in ten, but another choice of orbitals often changes a share by 10 to 60% of itself, and typically moves a centre by 0.1 eV, or by 0.3 for an early metal's d and 0.7 for a metal's p."}, "notes": ["Our DFT code projects the states on free atoms' orbitals, made orthogonal by Löwdin's method, and our own script averages over energy, so counts and shares are approximate.", "A shell's centre is the mean energy of the middle 80% of its filled states, over all its element's atoms, and its marks are the means around their 10% and 90% points. Its count includes its share of the bonds, so a formally empty shell has one too.", "Energies are from the Fermi level, and states are counted down to −17 eV. A shell may have gaps between its marks, so its centre is a mean and needn't be a level. Weight in a distant band can pull a mark far out, and the centre too.", "Densities of states are of both spins, and are converged to about 5%, except beside narrow peaks and in dips. Those at the Fermi level are averaged over about 0.1 eV, so beside a steep edge they take in its tail.", "The rest of the states lies in shells that aren't named, such as most elements' outer s, or in no orbital, as between the atoms.", "These states are calculated without spin–orbit coupling, which would split Sb 5p.", "The remaining notes are on the crystal's structure and ground state.", "A measured crystal that otherwise matches it is reported with a distortion to a lower symmetry, which the calculated one lacks.", "A real form can lie above another if it is made at high pressure or temperature. DFT can also misrank two forms, as r²SCAN puts rutile above anatase, and hcp Co above bcc."], "caution": "The crystal's structure or ground state is in some doubt; see the notes after the results.", "structure": {"cell": {"a": 3.072}, "sites": [["Sb", "1a", 0, 0, 0]], "relaxed_in": "r²SCAN+rVV10", "starting_structure": "a calculated one from the Materials Project"}, "values": {"filled_shells": {"Sb 5s": {"electrons_per_atom": 1.8, "centre_eV": -9.28, "lower_mark_eV": -11.9, "upper_mark_eV": -3.9}, "Sb 5p": {"electrons_per_atom": 3.2, "centre_eV": -3.29, "lower_mark_eV": -8.3, "upper_mark_eV": -0.8}}, "states_at_the_fermi_level_per_eV_per_atom": 0.46, "mean_states_per_eV_per_atom_in_ranges_from_the_fermi_level": {"−1.5 to 0 eV": 0.5, "−0.3 to 0 eV": 0.46, "0 to 0.3 eV": 0.45, "0 to 1.5 eV": 0.46}, "shares_at_the_fermi_level_percent": {"Sb 5p": 85, "Sb 5s": 12, "the rest": 3}, "states_at_the_fermi_level_per_eV_per_atom_of_its_element": {"Sb 5s": 0.056, "Sb 5p": 0.39}}, "ground_state": {"method": "r²SCAN+rVV10", "program": "our DFT code", "energy_above_hull_meV_per_atom": 46, "magnetic_order": "none"}, "notes_on_the_results": {"notes": ["Within 1.5 eV of the Fermi level the density of states, per eV and atom and averaged over about 0.1 eV, is highest (0.56) at −1.45 eV. Within 1.5 eV of the Fermi level it is lowest (0.44) at +0.10 eV.", "The remaining notes are on the crystal's structure and ground state.", "Another structure of this formula, a measured one (COD 9009655) in space group R-3m, whose strongest bonds, judged by their lengths, form layers, lies 45 meV per atom below the crystal."]}, "run_times": {"this_property": ["Our DFT code, r²SCAN+rVV10 single point with density of states (1 atom, 12×12×12 k-mesh, 21×21×21 k-mesh for the density of states): 2 s on 4 vCPUs (AMD EPYC)."]}}